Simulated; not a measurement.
{"formula": "C18H16BrS8", "space_group": "P-1", "property": "Bader charges", "method": {"name": "r²SCAN+rVV10, with Bader's analysis of the density", "program": "our DFT code", "known_error": "In our tests on over 100 crystals, our DFT code's and VASP's mean charges of an element differed by 0.01 e in the median, and by about 0.3 e at most, in perchlorates, where our DFT code's match a calculation with all the electrons."}, "notes": ["Sites are numbered by element in the order of the structure's list, and are given only where an element's atoms differ by 0.05 e or more.", "A Bader charge is not an oxidation state: in a salt it's usually smaller, and in an alloy it also counts how the atoms share the space.", "Our own script averages the atoms' charges, and gives any maximum of the density on a bond between two like atoms of a non-metal or metalloid to those atoms.", "Electrons between the atoms, as in an electride, count as an atom's unless the density has a maximum there."], "caution": "The crystal's structure or ground state is in some doubt; see the notes after the results.", "values": {"mean_charges_e": {"C": -0.15, "H": 0.07, "S": 0.29, "Br": -0.76}, "charges_of_unlike_sites_e": {"C1": 0.04, "C2": -0.18, "C3": 0.01, "C4": -0.22, "C5": -0.3, "C6": -0.18, "C7": -0.22, "C8": -0.31, "C9": 0.03, "H1": 0.03, "H2": 0.03, "H3": 0.05, "H4": 0.03, "H5": 0.19, "H6": 0.16, "H7": 0.05, "H8": 0.03}, "mean_basin_volumes_Å3": {"C": 9.8, "H": 6.3, "S": 23.0, "Br": 43.5}}, "structure": {"cell": {"a": 6.252, "b": 7.162, "c": 12.557, "alpha": 71.02, "beta": 83.92, "gamma": 71.89}, "sites": [["C", "2i", 0.0674, 0.3705, 0.1905], ["C", "2i", 0.2077, 0.3317, 0.2889], ["C", "2i", 0.2352, 0.3994, 0.09], ["C", "2i", 0.3599, 0.851, 0.2306], ["C", "2i", 0.4, 0.2586, 0.4738], ["C", "2i", 0.4187, 0.3394, 0.2599], ["C", "2i", 0.4298, 0.1409, 0.799], ["C", "2i", 0.4465, 0.2196, 0.5846], ["C", "2i", 0.4606, 0.391, 0.1361], ["H", "2i", 0.0019, 0.2408, 0.1992], ["H", "2i", 0.0777, 0.4917, 0.8193], ["H", "2i", 0.1667, 0.5476, 0.0265], ["H", "2i", 0.2606, 0.2772, 0.0518], ["H", "2i", 0.2306, 0.8775, 0.1711], ["H", "2i", 0.361, 0.1065, 0.8838], ["H", "2i", 0.3943, 0.7235, 0.8857], ["H", "2i", 0.5046, 0.4596, 0.8968], ["S", "2i", 0.1361, 0.2789, 0.4301], ["S", "2i", 0.2495, 0.1836, 0.6926], ["S", "2i", 0.2906, 0.8, 0.3714], ["S", "2i", 0.4001, 0.7061, 0.6334], ["Br", "1a", 0, 0, 0]], "relaxed_in": "r²SCAN+rVV10", "starting_structure": "a measured one from the Crystallography Open Database"}, "ground_state": {"method": "r²SCAN+rVV10", "program": "our DFT code", "energy_above_hull_meV_per_atom": 186, "magnetic_order": "none"}, "notes_on_the_results": {"notes": ["The remaining notes are on the crystal's structure and ground state.", "The ground state's Fermi level lies about 0.9 eV above a gap of about 0.8 eV, with 3 electrons between them for every 43 atoms, and about 0.2 eV below a gap of about 1.5 eV, with 1 hole between them for every 43 atoms. A functional without exact exchange, or a high symmetry, can spread out a carrier that the real crystal traps."]}, "run_times": {"this_property": ["Our DFT code, r²SCAN+rVV10 single point with Bader charges (43 atoms, 196 k-points): 91 s on 16 vCPUs (Intel Xeon)."]}}